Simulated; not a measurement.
{"series": "Ions by the loss of Cl from MoCl2X2, in the gas", "what_changes": "the ligand X", "about": "These values are gathered from the members' own records, and the series may have further members that aren't given here. A pair of members is compared in the methods that have both. The methods disagree on it if two put it in opposite orders, each by more than any stated margin, and it's otherwise too close to tell if one is within that margin. Signs are counted likewise. A percentage is null where the mean size is within the margin. Agreement between methods doesn't show that they're right.", "quantities": [{"quantity": "the threshold at 0 K of dissociative attachment, with the electron on what is lost, in eV", "methods_and_checks": ["A threshold is the least energy that an electron has to bring for the parts at rest, with no barrier or resonance calculated, and a negative one means that the step gives out energy. Single points in PySCF, in a triple-zeta basis with diffuse functions (quadruple zeta for CCSD(T)), on ωB97X-D3(BJ) structures, with a shared spin–orbit shift and, unless the value is vertical, zero-point energy. A member may never have been made. Each ion has the lowest form that any start reached. Other isomers weren't searched for, and may lie lower. Thresholds of attachment aren't checked against measurements."], "members": [{"member": "e⁻ + MoCp2Cl2 → MoCp2Cl + Cl⁻ (X = Cp)", "ωB97M-V": -0.76, "PBE0-D3(BJ)": -0.65, "r²SCAN-D4": -0.62, "B2GP-PLYP-D3(BJ)": -0.44}, {"member": "e⁻ + MoH2Cl2 → MoH2Cl + Cl⁻ (X = H)", "ωB97M-V": 0.36, "PBE0-D3(BJ)": 0.44, "r²SCAN-D4": 0.53, "B2GP-PLYP-D3(BJ)": 0.52, "CCSD(T)": 0.45}, {"member": "e⁻ + MoF2Cl2 → MoF2Cl + Cl⁻ (X = F)", "ωB97M-V": -0.32, "PBE0-D3(BJ)": -0.16, "r²SCAN-D4": 0.0, "B2GP-PLYP-D3(BJ)": -0.15, "CCSD(T)": -0.27}, {"member": "e⁻ + MoCl2Br2 → MoClBr2 + Cl⁻ (X = Br)", "ωB97M-V": -0.26, "PBE0-D3(BJ)": -0.06, "r²SCAN-D4": 0.12, "B2GP-PLYP-D3(BJ)": 0.05, "CCSD(T)": -0.14}], "agreement": {"margin": 0.05, "all methods": {"on_each_member's_sign": {"agree": 2, "disagree": 1, "too_close_to_tell": 1}, "on_each_pair's_order": {"agree": 6, "disagree": 0}}, "PBE0-D3(BJ) against ωB97M-V": {"on_each_member's_sign": {"agree": 4, "disagree": 0}, "on_each_pair's_order": {"agree": 6, "disagree": 0}, "mean_difference": 0.138, "mean_absolute_difference_as_percent_of_the_mean_size": 32.4, "mean_absolute_difference_in_changes_between_members_as_percent_of_their_mean_size": 12.0}, "r²SCAN-D4 against ωB97M-V": {"on_each_member's_sign": {"agree": 2, "disagree": 1, "too_close_to_tell": 1}, "on_each_pair's_order": {"agree": 6, "disagree": 0}, "mean_difference": 0.253, "mean_absolute_difference_as_percent_of_the_mean_size": 59.4, "mean_absolute_difference_in_changes_between_members_as_percent_of_their_mean_size": 25.4}, "B2GP-PLYP-D3(BJ) against ωB97M-V": {"on_each_member's_sign": {"agree": 3, "disagree": 0, "too_close_to_tell": 1}, "on_each_pair's_order": {"agree": 6, "disagree": 0}, "mean_difference": 0.24, "mean_absolute_difference_as_percent_of_the_mean_size": 56.5, "mean_absolute_difference_in_changes_between_members_as_percent_of_their_mean_size": 18.1}, "CCSD(T) against ωB97M-V": {"on_each_member's_sign": {"agree": 3, "disagree": 0}, "on_each_pair's_order": {"agree": 3, "disagree": 0}, "mean_difference": 0.0867, "mean_absolute_difference_as_percent_of_the_mean_size": 27.7, "mean_absolute_difference_in_changes_between_members_as_percent_of_their_mean_size": 10.3}}}, {"quantity": "the threshold at 0 K of dissociative ionisation, in eV", "methods_and_checks": ["A threshold is the least energy that an electron has to bring for the parts at rest, with no barrier or resonance calculated, and a negative one means that the step gives out energy. Single points in PySCF, in a triple-zeta basis with diffuse functions (quadruple zeta for CCSD(T)), on ωB97X-D3(BJ) structures, with a shared spin–orbit shift and, unless the value is vertical, zero-point energy. A member may never have been made. Each ion has the lowest form that any start reached. Other isomers weren't searched for, and may lie lower. The check that follows covers only the members that are marked as within it. On 16 measured thresholds of dissociative ionisation (of halomethanes, three hydrides and three carbonyls), ωB97M-V is off by a mean of 0.25 eV (2.1%), which passes the limit of 3% that was set beforehand, as do its trends."], "members": [{"member": "e⁻ + MoCp2Cl2 → MoCp2Cl⁺ + Cl + 2 e⁻ (X = Cp)", "note": "The methods disagree on the spin of MoCp2Cl⁺: the triplet is lower in PBE0-D3(BJ) and r²SCAN-D4, by up to 0.03 eV. The relaxed MoCp2Cl⁺ is taken as the singlet in every method.", "ωB97M-V": 9.11, "PBE0-D3(BJ)": 9.12, "r²SCAN-D4": 9.17, "B2GP-PLYP-D3(BJ)": 9.14}, {"member": "e⁻ + MoH2Cl2 → MoH2Cl⁺ (rearranged) + Cl + 2 e⁻ (X = H)", "note": "MoH2Cl⁺ has 1 new H–H contact at a bonding distance (0.78 Å). So this value isn't comparable with an intact ion's.", "ωB97M-V": 11.98, "PBE0-D3(BJ)": 12.01, "r²SCAN-D4": 12.31, "B2GP-PLYP-D3(BJ)": 12.02, "CCSD(T)": 12.02}, {"member": "e⁻ + MoF2Cl2 → MoF2Cl⁺ + Cl + 2 e⁻ (X = F)", "ωB97M-V": 12.55, "PBE0-D3(BJ)": 12.6, "r²SCAN-D4": 12.62, "B2GP-PLYP-D3(BJ)": 12.54, "CCSD(T)": 12.51}, {"member": "e⁻ + MoCl2Br2 → MoClBr2⁺ + Cl + 2 e⁻ (X = Br)", "ωB97M-V": 12.24, "PBE0-D3(BJ)": 12.2, "r²SCAN-D4": 12.23, "B2GP-PLYP-D3(BJ)": 12.14, "CCSD(T)": 12.12}], "agreement": {"margin": 0.05, "all methods": {"on_each_member's_sign": {"agree": 4, "disagree": 0}, "on_each_pair's_order": {"agree": 5, "disagree": 1}}, "PBE0-D3(BJ) against ωB97M-V": {"on_each_member's_sign": {"agree": 4, "disagree": 0}, "on_each_pair's_order": {"agree": 6, "disagree": 0}, "mean_difference": 0.0125, "mean_absolute_difference_as_percent_of_the_mean_size": 0.3, "mean_absolute_difference_in_changes_between_members_as_percent_of_their_mean_size": 2.7}, "r²SCAN-D4 against ωB97M-V": {"on_each_member's_sign": {"agree": 4, "disagree": 0}, "on_each_pair's_order": {"agree": 5, "disagree": 1}, "mean_difference": 0.112, "mean_absolute_difference_as_percent_of_the_mean_size": 1.0, "mean_absolute_difference_in_changes_between_members_as_percent_of_their_mean_size": 9.7}, "B2GP-PLYP-D3(BJ) against ωB97M-V": {"on_each_member's_sign": {"agree": 4, "disagree": 0}, "on_each_pair's_order": {"agree": 6, "disagree": 0}, "mean_difference": -0.01, "mean_absolute_difference_as_percent_of_the_mean_size": 0.4, "mean_absolute_difference_in_changes_between_members_as_percent_of_their_mean_size": 4.3}, "CCSD(T) against ωB97M-V": {"on_each_member's_sign": {"agree": 3, "disagree": 0}, "on_each_pair's_order": {"agree": 3, "disagree": 0}, "mean_difference": -0.04, "mean_absolute_difference_as_percent_of_the_mean_size": 0.5, "mean_absolute_difference_in_changes_between_members_as_percent_of_their_mean_size": 28.1}}}, {"quantity": "the threshold at 0 K of dissociative attachment, with the electron on what remains, in eV", "methods_and_checks": ["A threshold is the least energy that an electron has to bring for the parts at rest, with no barrier or resonance calculated, and a negative one means that the step gives out energy. Single points in PySCF, in a triple-zeta basis with diffuse functions (quadruple zeta for CCSD(T)), on ωB97X-D3(BJ) structures, with a shared spin–orbit shift and, unless the value is vertical, zero-point energy. A member may never have been made. Each ion has the lowest form that any start reached. Other isomers weren't searched for, and may lie lower. Thresholds of attachment aren't checked against measurements."], "members": [{"member": "e⁻ + MoCp2Cl2 → MoCp2Cl⁻ + Cl (X = Cp)", "ωB97M-V": 1.79, "PBE0-D3(BJ)": 1.84, "r²SCAN-D4": 1.91, "B2GP-PLYP-D3(BJ)": 1.87}, {"member": "e⁻ + MoH2Cl2 → MoH2Cl⁻ + Cl (X = H)", "ωB97M-V": 1.99, "PBE0-D3(BJ)": 2.03, "r²SCAN-D4": 2.22, "B2GP-PLYP-D3(BJ)": 2.13, "CCSD(T)": 1.93}, {"member": "e⁻ + MoF2Cl2 → MoF2Cl⁻ + Cl (X = F)", "ωB97M-V": 1.58, "PBE0-D3(BJ)": 1.7, "r²SCAN-D4": 1.96, "B2GP-PLYP-D3(BJ)": 1.68, "CCSD(T)": 1.51}, {"member": "e⁻ + MoCl2Br2 → MoClBr2⁻ + Cl (X = Br)", "note": "CCSD(T) is unsure, since its triples move it by 0.63 eV for this value.", "ωB97M-V": 0.63, "PBE0-D3(BJ)": 0.91, "r²SCAN-D4": 1.23, "B2GP-PLYP-D3(BJ)": 1.03, "CCSD(T)": 0.73}], "agreement": {"margin": 0.05, "all methods": {"on_each_member's_sign": {"agree": 4, "disagree": 0}, "on_each_pair's_order": {"agree": 5, "disagree": 0, "too_close_to_tell": 1}}, "PBE0-D3(BJ) against ωB97M-V": {"on_each_member's_sign": {"agree": 4, "disagree": 0}, "on_each_pair's_order": {"agree": 6, "disagree": 0}, "mean_difference": 0.122, "mean_absolute_difference_as_percent_of_the_mean_size": 8.2, "mean_absolute_difference_in_changes_between_members_as_percent_of_their_mean_size": 18.4}, "r²SCAN-D4 against ωB97M-V": {"on_each_member's_sign": {"agree": 4, "disagree": 0}, "on_each_pair's_order": {"agree": 5, "disagree": 0, "too_close_to_tell": 1}, "mean_difference": 0.333, "mean_absolute_difference_as_percent_of_the_mean_size": 22.2, "mean_absolute_difference_in_changes_between_members_as_percent_of_their_mean_size": 37.1}, "B2GP-PLYP-D3(BJ) against ωB97M-V": {"on_each_member's_sign": {"agree": 4, "disagree": 0}, "on_each_pair's_order": {"agree": 6, "disagree": 0}, "mean_difference": 0.18, "mean_absolute_difference_as_percent_of_the_mean_size": 12.0, "mean_absolute_difference_in_changes_between_members_as_percent_of_their_mean_size": 23.3}, "CCSD(T) against ωB97M-V": {"on_each_member's_sign": {"agree": 3, "disagree": 0}, "on_each_pair's_order": {"agree": 3, "disagree": 0}, "mean_difference": -0.01, "mean_absolute_difference_as_percent_of_the_mean_size": 5.5, "mean_absolute_difference_in_changes_between_members_as_percent_of_their_mean_size": 12.5}}}]}